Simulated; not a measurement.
{"material": "amorphous Si₆₅B₂₆Al₉ oxide", "nominal_atomic_percent": {"Al": 3.19, "B": 9.2, "O": 64.6, "Si": 23.01}, "how_its_cells_were_made": "The learned potential PET-MAD-S 1.6 cooled 6 melts of about 99 atoms (starting temperature 4300 to 4500 K) at 120 K/ps, with its pressure corrected to DFT's, to 45% of their starting temperature, and then to 300 K in a few ps. VASP, in r²SCAN+rVV10 without spin, then relaxed each glass's atoms and volume at 0 K. Springs kept the hot anions from pairing. So fast a quench leaves more disorder than a real glass has, and the composition may really crystallise or unmix.", "cell": "Number 2 of 5. One cell's values scatter about the glass's.", "atoms_in_the_cell": {"Al": 3, "B": 9, "O": 64, "Si": 23}, "structure": {"method": "A learned potential's quench, last relaxed in r²SCAN+rVV10 by our DFT code.", "cubic_cell_side_angstrom": 11.312, "positions_angstrom": {"Al": [[9.22, 6.17, 10.66], [10.89, 8.14, 2.1], [2.98, 0.51, 6.91]], "B": [[1.0, 2.46, 3.51], [0.28, 1.2, 7.47], [5.54, 9.44, 9.52], [0.83, 0.56, 9.84], [2.45, 9.72, 5.84], [8.72, 6.43, 1.61], [2.57, 5.49, 11.3], [5.47, 9.77, 2.92], [1.21, 0.07, 3.06]], "O": [[1.74, 10.64, 6.48], [6.57, 6.39, 4.79], [3.93, 1.7, 6.09], [5.16, 8.86, 3.88], [1.44, 3.52, 2.76], [3.79, 2.81, 1.63], [5.02, 7.74, 6.33], [1.41, 11.14, 1.74], [1.43, 4.96, 10.8], [0.77, 3.97, 8.4], [3.3, 6.29, 10.45], [7.84, 4.33, 3.71], [9.83, 9.37, 2.73], [3.24, 3.09, 8.65], [2.97, 5.21, 1.28], [0.52, 6.55, 8.75], [9.88, 9.4, 5.37], [8.51, 10.61, 7.34], [4.56, 7.99, 0.66], [0.48, 10.83, 10.63], [5.83, 5.98, 10.88], [8.25, 6.92, 9.48], [0.39, 6.87, 6.08], [2.31, 4.11, 6.23], [0.56, 10.5, 3.87], [6.12, 3.56, 0.53], [8.09, 8.14, 7.02], [1.85, 1.42, 10.17], [6.8, 5.96, 7.39], [6.24, 2.95, 5.28], [2.07, 8.64, 5.14], [0.06, 0.7, 8.7], [10.28, 4.96, 10.15], [6.03, 5.58, 2.27], [6.47, 9.89, 5.86], [1.54, 1.8, 7.18], [8.85, 2.59, 5.38], [7.55, 1.79, 3.25], [9.59, 6.1, 7.41], [5.38, 0.79, 4.2], [2.44, 6.2, 4.67], [5.79, 1.16, 1.49], [10.49, 8.6, 7.74], [3.85, 10.04, 5.92], [0.39, 7.37, 3.44], [1.67, 1.27, 3.54], [6.68, 10.44, 2.85], [2.83, 9.91, 11.28], [6.35, 0.88, 6.83], [10.67, 1.18, 6.51], [8.07, 5.53, 0.7], [0.65, 8.7, 0.88], [4.58, 5.22, 6.08], [4.49, 10.12, 2.02], [6.18, 10.05, 8.49], [11.16, 2.62, 4.23], [3.69, 4.21, 3.8], [5.11, 8.1, 9.42], [5.34, 10.12, 10.7], [8.3, 6.68, 2.84], [4.48, 1.87, 10.61], [9.66, 0.39, 4.2], [3.6, 0.43, 8.53], [9.78, 7.01, 0.98]], "Si": [[10.13, 1.67, 5.07], [5.13, 9.1, 5.48], [1.26, 7.29, 4.78], [2.95, 3.97, 2.36], [6.88, 10.71, 7.2], [7.61, 2.91, 4.43], [4.29, 9.59, 0.52], [6.38, 0.73, 2.92], [3.25, 4.93, 5.2], [0.43, 5.1, 9.52], [1.31, 10.1, 0.51], [4.68, 7.1, 10.64], [10.26, 10.2, 4.02], [7.12, 5.73, 3.48], [6.4, 5.11, 0.77], [8.15, 6.75, 7.87], [10.94, 7.04, 7.48], [3.33, 1.66, 9.5], [5.44, 1.57, 5.64], [5.75, 6.31, 6.2], [2.03, 3.34, 7.61], [5.03, 2.35, 0.73], [9.28, 9.25, 6.86]]}}, "density": {"method": "The volume that VASP's r²SCAN+rVV10 gave after the learned potential's quench.", "known_error": "It was 4% from the measured density (root mean square) in 45 oxide glasses and dense films.", "g_per_cm3": 2.12}, "thermal_conductivity": {"method": "Calculated by the harmonic theory of Allen and Feldman, in r²SCAN+rVV10 without spin, by our plane-wave PAW DFT code. That relaxed the cell's atoms again at its volume, to 0.003 eV/Å, and found its force constants by perturbation theory, at 500 eV and Γ. They were interpolated to 4×4×4 wavevectors, with the long-ranged forces of the Born charges. A mode's diffusivity sums its couplings to the others by the heat flux, and we gave that sum's delta function a Gaussian's standard deviation of 1.6 meV, which is four spacings of the lower half of the modes. The modes have Bose–Einstein statistics, and the structure is frozen at every temperature. Anharmonicity, the long free paths of sound waves, any electrons' heat and a film's interfaces are left out.", "known_error": "It usually reads low, and it failed its check on films. For about 55 bulk oxide glasses at room temperature, it gave a median 0.8 of the measured value, and 0.65 to 1.1 for eight in ten. About a quarter of those were measured as diffusivities, which we multiplied by our own heat capacities. For 19 oxide and nitride films the median was 0.8 too, but that range was 0.5 to 1.6, and it predicted the changes between one laboratory's films no better than assuming none. In–Zn and In–Ga–Zn oxides read 0.45 to 0.75, and no oxide of Hf or Zr could be checked. Other temperatures are nearly unchecked, and the cold values can be much lower still, as Si₃N₄'s was at 100 K.", "at_300_k_w_per_m_k": 0.767, "along_x_y_and_z_at_300_k_w_per_m_k": [0.669, 0.712, 0.92], "by_temperature_w_per_m_k": {"100 K": 0.379, "150 K": 0.526, "200 K": 0.631, "250 K": 0.708, "300 K": 0.767, "400 K": 0.851, "500 K": 0.905, "600 K": 0.941}}, "dielectric_response": {"method": "Perturbation theory in r²SCAN+rVV10 by our DFT code, on a shifted 2×2×2 mesh, with the ions' part from the harmonic modes at Γ. One soft mode can dominate that part in a cell.", "known_error": "These weren't themselves checked against measurements. In 356 oxide cells both constants were a median 2% above those of a method in VASP, whose static constant erred by about 25% against measured oxides. That one was 1.6 to 1.8 times too high for five of nine films with much La or Zr, and only 0.4 to 0.6 of the four highest measured constants, those of Nb₂O₅, SrTa₂O₆, LaLuO₃ and a bismuth borate.", "electronic_dielectric_constant": 2.13, "static_dielectric_constant": 3.94, "mean_born_charges_e": {"Al": 2.64, "B": 2.18, "O": -1.57, "Si": 3.18}}, "notes_on_the_results": {"remarks": ["One melt gave no relaxation. The relaxation stalled."]}, "run_times": ["r²SCAN+rVV10 relaxation, perturbation theory with a field and Allen–Feldman sums in our DFT code (99 atoms): 444 s on 16 vCPUs (AMD EPYC)."]}